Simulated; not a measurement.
{"formula": "FeMo2Se4", "space_group": "P-1", "property": "electric field gradients and quadrupole couplings", "method": {"name": "r²SCAN", "program": "dft", "known_error": "In our tests on 74 crystals, 83 quadrupole couplings of various elements lay typically 10% from the measured ones, and within 25% four times in five, though small ones can be far off."}, "notes": ["The gradients are for atoms at rest. Vzz is the tensor's principal value of largest size. A coupling is the size of eQVzz/h, for the isotope's tabulated quadrupole moment Q (Stone, IAEA, INDC(NDS)-0833, 2021). A site's number counts its element's sites in the structure's order.", "The remaining notes are on the crystal's structure and ground state.", "r²SCAN puts the magnetic metals Cr, Fe and Co too low in energy beside many of their compounds, so this crystal's energy above the hull may be too high."], "caution": "The crystal's structure or ground state is in some doubt; see the notes after the results.", "structure": {"cell": {"a": 6.612, "b": 6.618, "c": 6.714, "alpha": 92.64, "beta": 93.74, "gamma": 94.28}, "sites": [["Fe", "2i", 0.0538, 0.4078, 0.2408], ["Mo", "2i", 0.0839, 0.7631, 0.446], ["Mo", "2i", 0.2631, 0.463, 0.5926], ["Se", "2i", 0.1115, 0.3042, 0.8905], ["Se", "2i", 0.2313, 0.1348, 0.3735], ["Se", "2i", 0.2626, 0.7933, 0.7885], ["Se", "2i", 0.3679, 0.6172, 0.2646]], "relaxed_in": "r²SCAN", "starting_structure": "a guess, made by putting other elements into another crystal's structure, and relaxing or resizing it with learned potentials"}, "values": {"sites": {"Fe": {"Vzz_1e21_V_per_m2": 2.3, "asymmetry": 0.36}, "Mo1": {"Vzz_1e21_V_per_m2": -3.97, "asymmetry": 0.28, "Vzz_axis": "at 17° to its shortest bond (to Se)", "isotope": "95Mo", "quadrupole_coupling_size_MHz": 2.11, "highest_NQR_line_MHz": 0.624}, "Mo2": {"Vzz_1e21_V_per_m2": -3.91, "asymmetry": 0.41, "Vzz_axis": "towards a neighbouring Se", "isotope": "95Mo", "quadrupole_coupling_size_MHz": 2.08, "highest_NQR_line_MHz": 0.605}, "Se1": {"Vzz_1e21_V_per_m2": -14.3, "asymmetry": 0.25}, "Se2": {"Vzz_1e21_V_per_m2": 10.1, "asymmetry": 0.38}, "Se3": {"Vzz_1e21_V_per_m2": 13.0, "asymmetry": 0.08}, "Se4": {"Vzz_1e21_V_per_m2": 10.0, "asymmetry": 0.33}}}, "ground_state": {"method": "r²SCAN", "program": "dft", "energy_above_hull_meV_per_atom": 106, "magnetic_order": "none"}, "notes_on_the_results": {"notes": ["By Löwdin's projections, Mo1's d orbitals hold 5.20 electrons, and dxy + dx²−y² − (dxz + dyz)/2 − dz² is −0.06, with z along the axis of Vzz; Mo2's d orbitals hold 5.21 electrons, and dxy + dx²−y² − (dxz + dyz)/2 − dz² is −0.04, with z along the axis of Vzz. These counts move charge from anions to cations, so they compare only between sites with like neighbours, and to about 0.03 electron. A positive imbalance makes Vzz more positive, but uneven p orbitals, which aren't counted, often outweigh it.", "The remaining notes are on the crystal's structure and ground state.", "In r²SCAN, a gap as narrow as this crystal's is often half the real one, or less."]}, "run_times": {"this_property": ["r²SCAN single point with electric field gradients (14 atoms, 144 k-points): 23 s on 16 vCPUs (AMD EPYC).", "r²SCAN single point (14 atoms, 144 k-points): 17 s on 16 vCPUs (AMD EPYC).", "Together these used 11 vCPU-minutes."]}}